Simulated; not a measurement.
{"formula": "La3Zn9Al2", "space_group": "Immm", "property": "optical response and colour of a metal", "method": {"name": "r²SCAN", "program": "dft", "known_error": "In our tests on 21 metals, its reflectance near 633 nm missed the measured one by 4 percentage points in the median, but by 19 to 28 in copper, TiN and AuAl₂, and in an earlier test by 38 in VN."}, "notes": ["The spectrum is that of independent particles, without local fields or spin–orbit coupling. The free electrons' damping isn't calculated, but taken as 0.1 eV. The transitions between bands are smeared by 0.1 eV, and their lifetimes, which would smooth peaks and dips, are left out.", "A reflectance is a flat surface's at normal incidence, and the colour is that of its mirror reflection in daylight. They and ε are means over polarisations. The film is free-standing and has that mean ε, and the sunlight is AM1.5G. The sphere is far smaller than the wavelength, and a value for a range is a mean over photon energy. The dip is the lowest clear local minimum from 390 to 750 nm, and its place is only rough.", "r²SCAN misplaces the f levels of La, so the transitions from or to them are unreliable.", "The lowest plasmon is taken as the first energy at which ε₁ rises through zero with an ε₂ under 2, or under 5 if that zero is sharp. The strongest peak of energy loss can lie far higher. Over 8 eV ε₁ often grazes zero, so the plasmon can be many eV wide, and another zero could have counted. Its energy hasn't been tested against measurement."], "structure": {"cell": {"a": 4.524, "b": 8.783, "c": 13.745}, "sites": [["La", "2a", 0, 0, 0], ["La", "4i", 0, 0, 0.287], ["Zn", "2d", 0.5, 0, 0.5], ["Zn", "8l", 0, 0.2861, 0.1397], ["Zn", "8l", 0, 0.3575, 0.3487], ["Al", "4h", 0, 0.1767, 0.5]], "relaxed_in": "r²SCAN", "starting_structure": "a calculated one from the Alexandria database"}, "values": {"unscreened_plasma_energy_of_free_electrons_eV": 3.31, "least_unscreened_plasma_energy_over_polarisations_eV": 2.48, "polarisation_of_plasmon_and_onset": "along a", "lowest_plasmon_eV": 12.81, "interband_onset_eV": null, "reflectance_percent": {"450 nm": 65, "550 nm": 65, "633 nm": 62, "650 nm": 61}, "permittivity_at_633_nm": {"ε1": -3.3, "ε2": 29}, "dip_in_reflectance": {"wavelength_nm": 690, "reflectance_percent": 60}, "interband_ε2": {"0.5 eV": 79, "0.75 eV": 57, "1 eV": 41, "1.25 eV": 35, "1.5 eV": 33, "2 eV": 29, "3 eV": 12, "5 eV": 7.1}, "plasmonic_quality_−ε1/ε2_at_633_nm": 0.11, "colour_CIELAB": {"L*": 84, "a*": -2, "b*": -1, "C*": 2}, "sunlight_absorbed_by_an_opaque_piece_percent": 36, "daylight_through_a_10_nm_film_percent": 16, "width_of_hyperbolic_range_eV": 0.0, "absorption_of_a_small_sphere_in_water_um2_per_um3": {"400 to 700 nm": 13, "700 to 1350 nm": 4.3}, "mean_interband_ε2_from_800_to_2500_nm": 46}, "ground_state": {"method": "r²SCAN", "program": "dft", "energy_above_hull_meV_per_atom": 56, "magnetic_order": "none"}, "notes_on_the_results": {"notes": ["The free electrons' plasma energy is 3.31 eV (4.1 along a, 2.5 along b and 3.2 along c). The plasmon is given for light polarised along a, where the crystal conducts best. That polarisation's ε₁ first rises through zero at 1.50 eV, but with an ε₂ of 25 that is too damped to count as a plasmon. The lowest zero that is sharp, or has little loss, is the plasmon at 12.81 eV.", "For light polarised along a, the ε₂ of the transitions between bands is already over 1 at 0.3 eV, the lowest energy that is looked at, so no onset is given. A clear window, in which it stays under 1 just above the plasmon, is looked for only where the plasmon lies under 5 eV.", "At 633 nm, depending on the polarisation, it reflects 59% along a, 65% along b and 61% along c, a contrast of 7 points by the unrounded values.", "The absorption of a small sphere of it in water has no strong, clear peak between 0.5 and 5 eV, but rises to 74 μm² per μm³ by 5 eV. The sphere's plasmon needs ε₁ near −3.5 and a small ε₂.", "From 1.13 eV to 1.94 eV, ε₁ is negative for one polarisation and positive for another, and that is the widest of several such stretches. But to count as hyperbolic it has to be larger in size than ε₂ in both, and no such range is 0.05 eV wide. Within that stretch it comes nearest at 1.38 eV, where ε is −2.3 + 26i along a, 5.1 + 38i along b and −5.5 + 39i along c."]}, "run_times": {"this_property": ["r²SCAN single point with independent-particle optics (14 atoms, 288 k-points, 144-point k-mesh for the optics, 190 bands, k·p interpolation between the k-points): 39 s on 16 vCPUs (AMD EPYC)."]}}